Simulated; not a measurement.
{"material": "amorphous La₄₆Nb₄₀Al₁₄ oxide", "family": "amorphous high-κ oxides", "design": {"base": "La", "second": "Nb", "second_percent": 40, "third": "Al", "third_percent": 14, "fourth": null, "fourth_percent": 0, "nitrogen": 0}, "nominal_atomic_percent": {"Al": 4.83, "La": 15.86, "Nb": 13.79, "O": 65.52}, "method": "The learned potential PET-MAD-S 1.6 cooled 6 melts of about 99 atoms (starting temperature 3500 to 4100 K) at 78 to 90 K/ps, with its pressure corrected to DFT's, to 45% of their starting temperature, and then to 300 K in a few ps. r²SCAN+rVV10 then relaxed each glass's atoms and volume at 0 K. Springs kept the hot anions from pairing. So fast a quench leaves more disorder than a real glass has, and the composition may really crystallise or unmix. VASP then calculated the cells in r²SCAN+rVV10 at one k-point, without spin. A cell counts as relaxed if no force is over 0.15 eV/Å. A learned potential proposes how the ions follow a strain or a field, and directions in which it slides are pinned. That can leave one cell's modulus a fifth too high. The moduli are Voigt's averages, an upper bound. Neighbours are counted within 1.32 times the cation's usual distance to its three nearest anions, and their means are over the cations. The mean bond length averages each kind of bond's median. The formation energy is from the elements' crystals and molecules, whose runs had their own cutoff and k-meshes, with no correction. The electrons' responses are plain r²SCAN's. The spectrum is of independent electrons on a finer mesh, with the empty bands raised by HSE06's shift. Tauc's line is fitted where α is 30,000 to 200,000 per cm, and no gap is given where it ends well below the cells' lowest transitions. The index is at 633 nm, from ε∞ in a finite field, with that spectrum's dispersion.", "check_against_measurements": {"summary": "Against measurements on dense films and bulk glasses of oxides and oxynitrides, this method's mean error, and its root-mean-square error in a change, were: density 1% low and 5% (45 cases); Young's modulus 18% low and 21% (29 cases); index 1% high and 3% (34 cases); dielectric constant κ 3% low and 37% (76 cases); Tauc gap 13% low and 23% (31 cases, and 1 with no value). Over amorphous materials of all sorts, they were 1% high and 2% for 50 bond lengths, and 1% high and 13% for 53 coordination numbers. No formation energy or thermal conductivity was compared.", "properties": {"density": {"bar": "met", "least_change_taken_as_resolved": "12%"}, "Young's modulus": {"bar": "missed, with an error in a change of 21% (23% among films), against a bar of 11% and 64% for predicting no change", "least_change_taken_as_resolved": "26%"}, "refractive index": {"bar": "missed, with an error in a change of 4.1% among films, against a bar of 3.5% and 19% for predicting no change", "least_change_taken_as_resolved": "7%"}, "dielectric constant κ": {"bar": "missed, with an error in a change of 37% (45% among films), against a bar of 15% and 90% for predicting no change", "least_change_taken_as_resolved": "57%"}, "Tauc gap": {"bar": "missed, with an error in a change of 23%, against a bar of 9% and 39% for predicting no change", "least_change_taken_as_resolved": "26%"}, "mean bond length": {"bar": "missed, with an error in a change of 2.7% among films, against a bar of 2% and 22% for predicting no change", "least_change_taken_as_resolved": "4%"}, "mean coordination number": {"bar": "missed, with an error in a change of 13% (15% among films), against a bar of 10% and 69% for predicting no change", "least_change_taken_as_resolved": "17%"}}}, "known_limit": "In the comparison with measurements, five of nine films with much La or Zr had a calculated κ of 1.6 to 1.8 times the measured one, though two of LaLuO₃ had a third too little. So a rise in κ that comes from adding either may not be real.", "density_g_per_cm3": {"mean": 5.328, "standard_error": 0.065, "cells": 6}, "youngs_modulus_gpa": {"mean": 87.235, "standard_error": 4.377, "cells": 6}, "refractive_index": {"mean": 2.045, "standard_error": 0.016, "cells": 4}, "static_dielectric_constant": {"mean": 18.971, "standard_error": 0.544, "cells": 4}, "tauc_gap_ev": {"mean": 4.553, "standard_error": 0.111, "cells": 4}, "mean_coordination": {"mean": 6.289, "standard_error": 0.043, "cells": 6}, "mean_bond_length_angstrom": {"mean": 2.243, "standard_error": 0.004, "cells": 6}, "formation_energy_ev_per_atom": {"mean": -3.353, "standard_error": 0.009, "cells": 6}, "reuss_lower_bound_on_youngs_modulus_gpa": 79.773, "neighbours": {"Al": {"O": {"number": 4.393, "median_distance_angstrom": 1.789}}, "La": {"O": {"number": 7.436, "median_distance_angstrom": 2.511}}, "Nb": {"O": {"number": 5.622, "median_distance_angstrom": 1.958}}, "O": {"Al": {"number": 0.317, "median_distance_angstrom": 1.789}, "La": {"number": 1.802, "median_distance_angstrom": 2.511}, "Nb": {"number": 1.188, "median_distance_angstrom": 1.958}}}, "spectrum": {"note": "Near and below the gap it includes the defect states that so fast a quench leaves.", "photon_energy_ev": [3.6, 4.1, 4.6, 5.1, 5.6, 6.1, 6.6, 7.1, 7.6], "epsilon_2": [0.0, 0.005, 0.078, 0.481, 1.629, 3.235, 4.132, 4.498, 4.353]}, "notes_on_the_results": {"remarks": ["HSE06's highest filled and lowest empty levels at Γ, which may be a defect's, lie 4.29, 3.95, 4.24, 4.57 eV apart in the cells. It puts the six levels on each side of the gap 1.07 eV further apart, on average, than r²SCAN does.", "Tauc's line is fitted to the cells' mean r²SCAN spectrum of independent electrons, raised by that much, where α is 30,000 to 200,000 cm⁻¹. α first reaches 10,000 cm⁻¹ at 4.70 eV and 100,000 cm⁻¹ at 5.35 eV.", "The cells' own indices are 2.014, 2.043, 2.089, 2.034, and those cells' mean density is 5.267 g/cm³."]}, "run_times": ["melt and quench on the learned potential PET-MAD-S 1.6 (with VASP's single points, to correct its pressure), 6 runs (98 to 99 atoms): 4,932 to 5,640 s each on 4 vCPUs (Intel Xeon).", "r²SCAN+rVV10 relaxation in VASP, 6 runs (98 to 99 atoms): 513 to 909 s each on 16 vCPUs (AMD EPYC, Intel Xeon).", "r²SCAN response to a field in VASP, 4 runs (98 to 99 atoms): 1,427 to 2,957 s each on 16 vCPUs (AMD EPYC, Intel Xeon).", "r²SCAN+rVV10 force constants in VASP, 4 runs (98 to 99 atoms): 659 to 1,120 s each on 16 vCPUs (AMD EPYC, Intel Xeon).", "r²SCAN+rVV10 elastic constants in VASP, 6 runs (98 to 99 atoms): 807 to 1,818 s each on 16 vCPUs (AMD EPYC, Intel Xeon).", "HSE06 levels in VASP, 4 runs (98 to 99 atoms): 313 to 616 s each on 16 vCPUs (AMD EPYC).", "r²SCAN optical spectrum in VASP, 4 runs (98 to 99 atoms): 847 to 1,401 s each on 16 vCPUs (AMD EPYC, Intel Xeon)."]}